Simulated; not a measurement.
{"formula": "Fe6GaB2", "space_group": "Immm", "property": "Bader charges", "method": {"name": "r²SCAN, with Bader's analysis of the density", "program": "our DFT code", "known_error": "In our tests on over 100 crystals, our DFT code's and VASP's mean charges of an element differed by 0.01 e in the median, and by about 0.3 e at most, in perchlorates, where our DFT code's match a calculation with all the electrons."}, "notes": ["Sites are numbered by element in the order of the structure's list, and are given only where an element's atoms differ by 0.05 e or more.", "A Bader charge is not an oxidation state: in a salt it's usually smaller, and in an alloy it also counts how the atoms share the space.", "Our own script averages the atoms' charges, and gives any maximum of the density on a bond between two like atoms of a non-metal or metalloid to those atoms.", "Electrons between the atoms, as in an electride, count as an atom's unless the density has a maximum there.", "The remaining notes are on the crystal's structure and ground state.", "r²SCAN puts the magnetic metals Cr, Fe and Co too low in energy beside many of their compounds, so one that has been made can seem unstable, most of all where that element is among its competing phases.", "r²SCAN can give a metal moments that are too large, or that the real one lacks, and can choose the wrong order."], "values": {"mean_charges_e": {"Fe": 0.27, "Ga": -0.11, "B": -0.74}, "charges_of_unlike_sites_e": {"Fe1": 0.22, "Fe2": 0.29, "Fe3": 0.29, "Ga1": -0.05, "Ga2": -0.17}, "mean_basin_volumes_Å3": {"Fe": 10.7, "Ga": 12.6, "B": 8.3}}, "structure": {"cell": {"a": 6.694, "b": 7.172, "c": 7.781}, "sites": [["Fe", "8l", 0, 0.2212, 0.2464], ["Fe", "8m", 0.2995, 0, 0.318], ["Fe", "8n", 0.2904, 0.2009, 0], ["Ga", "2a", 0, 0, 0], ["Ga", "2c", 0.5, 0.5, 0], ["B", "4g", 0, 0.3676, 0], ["B", "4j", 0.5, 0, 0.1113]], "relaxed_in": "r²SCAN", "starting_structure": "a calculated one from the Alexandria database"}, "ground_state": {"method": "r²SCAN", "program": "our DFT code", "energy_above_hull_meV_per_atom": 77, "magnetic_order": "ferromagnetic"}, "run_times": {"this_property": ["Our DFT code, r²SCAN single point with Bader charges (18 atoms, 500 k-points, spin-polarised): 60 s on 16 vCPUs (AMD EPYC)."]}}